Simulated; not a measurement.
{"formula": "Cs2Np3O8(SeO3)2", "space_group": "P-1", "property": "orbital make-up of the electronic states", "method": {"name": "r²SCAN+U (U = 1 eV on Np), with Löwdin's projections of the states", "program": "dft", "known_error": "We haven't tested it with a U on an f shell, and without a U another choice of orbitals often changes a share by 10 to 60% of itself, and typically moves a centre by 0.1 eV, or by 0.3 for an early metal's d and 0.7 for a metal's p."}, "notes": ["The DFT code projects the states on free atoms' orbitals, made orthogonal by Löwdin's method, and our own script averages over energy, so counts and shares are approximate.", "A shell's centre is the mean energy of the middle 80% of its filled states, over all its element's atoms, and its marks are the means around their 10% and 90% points. Its count includes its share of the bonds, so a formally empty shell has one too.", "What a shell has below the lowest energy that is counted, as in the 2s bands of N, O and F, is left out, so its count can be short.", "Energies are from the valence-band top, and states are counted down to −12 eV, or −17 for Cs 5p. A shell may have gaps between its marks, so its centre is a mean and needn't be a level. Weight in a distant band can pull a mark far out, and the centre too.", "The U lowers the filled states of the shell that it acts on and raises the empty ones, so these figures depend on its size.", "In reality the 5f states of Np are much changed by spin–orbit coupling and by correlation, which are left out, so their figures are only a rough guide.", "The shares of the highest filled and the lowest empty state are means over any states that are degenerate with them. Those within 0.3 eV can differ, since a flatter band nearby can outweigh that state.", "The rest of the states lies in shells that aren't named, such as most elements' outer s, or in no orbital, as between the atoms. Most metals' empty p shells aren't projected on, so their neighbours' counts and shares take in part of that weight.", "The empty d shell of Cs isn't projected on, so the other atoms' shares take in part of that weight.", "The d shell of Np is wide enough to take in part of the neighbours' states, so its weight in the filled states can be too high.", "These states are calculated without spin–orbit coupling, which would split Cs 5p and Se 4p.", "The remaining notes are on the crystal's structure and ground state.", "The ground state's moments on neptunium are the spins alone, without the orbital moments that spin–orbit coupling brings. The real moments on neptunium, and their order, may be quite different, or they may vanish.", "With spin–orbit coupling a gap in r²SCAN+U is usually too narrow, so it needn't be nearer the real one than the gap without.", "r²SCAN+U can choose the wrong magnetic order, or give one to a crystal that really has none."], "caution": "The crystal's structure or ground state is in some doubt; see the notes after the results.", "structure": {"cell": {"a": 6.92, "b": 7.72, "c": 8.672, "alpha": 112.11, "beta": 99.17, "gamma": 100.64}, "sites": [["Cs", "2i", 0.2902, 0.6533, 0.1927], ["Np", "1a", 0, 0, 0], ["Np", "2i", 0.4057, 0.8099, 0.7754], ["Se", "2i", 0.1446, 0.3196, 0.4423], ["O", "2i", 0.0289, 0.7381, 0.7477], ["O", "2i", 0.0539, 0.1771, 0.9162], ["O", "2i", 0.2359, 0.5604, 0.4994], ["O", "2i", 0.3157, 0.9794, 0.0238], ["O", "2i", 0.3209, 0.2214, 0.355], ["O", "2i", 0.3713, 0.9824, 0.6918], ["O", "2i", 0.4299, 0.6261, 0.8492]], "relaxed_in": "r²SCAN+U (U = 1 eV on Np)", "starting_structure": "a guess, made by putting other elements into another crystal's structure, and relaxing or resizing it with learned potentials"}, "values": {"filled_shells": {"Cs 5p": {"electrons_per_atom": 6.0, "centre_eV": -6.38, "lower_mark_eV": -6.5, "upper_mark_eV": -5.5}, "Np 6d": {"electrons_per_atom": 1.6, "centre_eV": -3.43, "lower_mark_eV": -5.6, "upper_mark_eV": -2.2}, "Np 5f": {"electrons_per_atom": 3.7, "centre_eV": -1.53, "lower_mark_eV": -2.9, "upper_mark_eV": 0.0}, "Se 4p": {"electrons_per_atom": 2.1, "centre_eV": -4.86, "lower_mark_eV": -6.3, "upper_mark_eV": -1.3}, "O 2p": {"electrons_per_atom": 4.6, "centre_eV": -2.51, "lower_mark_eV": -5.1, "upper_mark_eV": -0.8}}, "shares_within_0.3_eV_of_the_valence_band_top_percent": {"Np 5f": 66, "O 2p": 30, "Se 4p": 1, "the rest": 3}, "shares_within_0.3_eV_of_the_conduction_band_bottom_percent": {"Np 5f": 89, "O 2p": 7, "Np 6d": 1, "Se 4p": 1, "the rest": 2}, "shares_of_the_highest_filled_state_percent": {"Np 5f": 63, "O 2p": 32, "Se 4p": 1, "the rest": 4}, "shares_of_the_lowest_empty_state_percent": {"Np 5f": 93, "O 2p": 4, "Se 4p": 1, "Np 6d": 1, "the rest": 1}, "other_spins_edge_below_the_valence_band_top_eV": 0.0, "other_spins_edge_above_the_conduction_band_bottom_eV": 0.13, "top_and_bottom_have_opposite_spins": true}, "ground_state": {"method": "r²SCAN+U", "program": "dft", "energy_above_hull_meV_per_atom": 0, "magnetic_order": "ferrimagnetic", "kind_of_order_is_decided_in_this_method": false}, "notes_on_the_results": {"notes": ["The highest energy at which Cs 5p holds most of the states is −6.25 eV, and the next band begins 0.15 eV above that.", "The remaining notes are on the crystal's structure and ground state.", "The magnetic order is undecided, since the lowest states are too close to rank with confidence.", "The electrons with a U may settle in several states, and this is the lowest that a search found in this cell."]}, "run_times": {"this_property": ["r²SCAN+U single point with density of states (21 atoms, 4×4×4 k-mesh, 504-point k-mesh for the density of states, spin-polarised): 24 min on 16 vCPUs (Intel Xeon)."]}}